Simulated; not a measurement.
{"formula": "AuAlS2", "space_group": "C2/c", "property": "orbital make-up of the electronic states", "method": {"name": "r²SCAN+rVV10, with Löwdin's projections of the states", "program": "our DFT code", "known_error": "In our tests on 61 crystals, our DFT code and VASP agreed within 0.05 eV on a centre and 1 point on a share nine times in ten, but another choice of orbitals often changes a share by 10 to 60% of itself, and typically moves a centre by 0.1 eV, or by 0.3 for an early metal's d and 0.7 for a metal's p."}, "notes": ["Our DFT code projects the states on free atoms' orbitals, made orthogonal by Löwdin's method, and our own script averages over energy, so counts and shares are approximate.", "A shell's centre is the mean energy of the middle 80% of its filled states, over all its element's atoms, and its marks are the means around their 10% and 90% points. Its count includes its share of the bonds, so a formally empty shell has one too.", "Energies are from the valence-band top, and states are counted down to −12 eV, or −17 for Al 3p and S 3p. A shell may have gaps between its marks, so its centre is a mean and needn't be a level. Weight in a distant band can pull a mark far out, and the centre too.", "The shares of the highest filled and the lowest empty state are means over any states that are degenerate with them. Those within 0.3 eV can differ, since a flatter band nearby can outweigh that state.", "These states are calculated without spin–orbit coupling, which would split Au 5d.", "The remaining notes are on the crystal's structure and ground state.", "The gap in r²SCAN+rVV10 is typically 20 to 30% too narrow, by our tests.", "With spin–orbit coupling a gap in r²SCAN+rVV10 is usually too narrow, so it needn't be nearer the real one than the gap without."], "caution": "Some of these results are doubtful; see the notes after them.", "structure": {"cell": {"a": 7.744, "b": 10.237, "c": 5.894, "beta": 120.46}, "sites": [["Au", "4e", 0, 0.0834, 0.25], ["Al", "4e", 0, 0.4859, 0.25], ["S", "8f", 0.1714, 0.3758, 0.6325]], "relaxed_in": "r²SCAN+rVV10", "starting_structure": "a calculated one from the Alexandria database"}, "values": {"filled_shells": {"Au 5d": {"electrons_per_atom": 9.6, "centre_eV": -2.53, "lower_mark_eV": -4.6, "upper_mark_eV": -1.1}, "Al 3p": {"electrons_per_atom": 1.6, "centre_eV": null, "lower_mark_eV": null, "upper_mark_eV": -1.7}, "S 3p": {"electrons_per_atom": 4.7, "centre_eV": -3.1, "lower_mark_eV": -5.8, "upper_mark_eV": -1.0}}, "shares_within_0.3_eV_of_the_valence_band_top_percent": {"S 3p": 38, "Au 5d": 38, "Al 3p": 1, "the rest": 22}, "shares_within_0.3_eV_of_the_conduction_band_bottom_percent": {"S 3p": 19, "Al 3p": 14, "Au 5d": 6, "the rest": 60}, "shares_of_the_highest_filled_state_percent": {"S 3p": 39, "Au 5d": 37, "Al 3p": 1, "the rest": 23}, "shares_of_the_lowest_empty_state_percent": {"Al 3p": 28, "S 3p": 10, "Au 5d": 3, "the rest": 59}}, "ground_state": {"method": "r²SCAN+rVV10", "program": "our DFT code", "energy_above_hull_meV_per_atom": 159, "magnetic_order": "none"}, "notes_on_the_results": {"notes": ["Part of Al 3p lies far down, among the s bands, which pull its lower mark down to −13.4 eV, and can pull its centre too, which comes out at −6.85 eV, so neither is given as a value.", "The rest of the states lies in shells that aren't named, such as most elements' outer s, or in no orbital, as between the atoms. At the conduction-band bottom it is so large that the named shells are a poor description. Most metals' empty p shells aren't projected on, so their neighbours' counts and shares take in part of that weight.", "The remaining notes are on the crystal's structure and ground state.", "The crystal's relaxation began in space group P-1 with 8 atoms in the primitive cell, and ended within 0.03 Å of the higher symmetry of space group C2/c.", "The crystal lies 159 meV per atom above another structure of this formula, one from OQMD in space group R-3m."]}, "run_times": {"this_property": ["Our DFT code, r²SCAN+rVV10 single point with density of states (8 atoms, 5×5×5 k-mesh, 1,100-point k-mesh for the density of states): 24 s on 16 vCPUs (Intel Xeon)."]}}